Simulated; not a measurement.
{"formula": "RbSO3F", "space_group": "Pnma", "property": "spin–orbit splittings at the band edges", "method": {"name": "r²SCAN with spin–orbit coupling", "program": "dft", "known_error": "In our tests on 11 semiconductors with no atom heavier than tellurium, r²SCAN's split-off energies were typically 5% under the measured ones (in Carrier and Wei, arXiv:cond-mat/0403409), while its gaps are usually too narrow, and its spin splittings have had only one test against measurement (Sakano et al., arXiv:1205.3005)."}, "notes": ["The bands, and so the gap, were made self-consistent with spin–orbit coupling, with no atom moved.", "The crystal has an inversion, which with time reversal keeps every level twofold, so no band's spins are split.", "Coordinates of k are in the reciprocal axes of the conventional cell.", "The remaining notes are on the crystal's structure and ground state.", "The gap in r²SCAN is typically 20 to 30% too narrow, by our tests."], "structure": {"cell": {"a": 8.881, "b": 6.045, "c": 7.5}, "sites": [["Rb", "4c", 0.179, 0.25, 0.1636], ["S", "4c", 0.0579, 0.25, 0.7038], ["O", "4c", 0.4295, 0.25, 0.9128], ["O", "8d", 0.0826, 0.0488, 0.8039], ["F", "4c", 0.1996, 0.25, 0.5665]], "relaxed_in": "r²SCAN", "starting_structure": "a calculated one from the Materials Project"}, "values": {"r²SCAN_gap_without_the_coupling_eV": 6.18, "r²SCAN_gap_with_the_coupling_eV": 6.18, "valence_top_at": "near k = (0, 0, 0.17)", "conduction_bottom_at": "Γ", "valence_spin_splitting_meV": 0, "valence_spin_splitting_coefficient_α_eV_Å": 0, "conduction_spin_splitting_meV": 0, "conduction_spin_splitting_coefficient_α_eV_Å": 0}, "ground_state": {"method": "r²SCAN", "program": "dft", "energy_above_hull_meV_per_atom": 0, "magnetic_order": "none"}, "notes_on_the_results": {"notes": ["Without the coupling, neither edge is a threefold level that lies clear of the other bands, so no split-off energy is given."]}, "run_times": {"this_property": ["r²SCAN+SOC single point with band energies (24 atoms, 24 k-points, with a search for the band edges over many further k-points): 15 s on 16 vCPUs (AMD EPYC)."]}}